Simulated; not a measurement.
{"series": "Knocking Cu, kicked with one shared ligand, off bare Cu(111), along the normal, after a modification (added Cl)", "what_changes": "the coverage, and with it the site", "about": "These values are gathered from the members' own records, and the series may have further members that aren't given here. A pair of members is compared in the methods that have both. The methods disagree on it if two put it in opposite orders, each by more than any stated margin, and it's otherwise too close to tell if one is within that margin. Signs are counted likewise. A percentage is null where the mean size is within the margin. Agreement between methods doesn't show that they're right.", "quantities": [{"quantity": "the least kick that takes it off, in eV", "methods_and_checks": ["Molecular dynamics in r²SCAN in VASP, on few k-points, with each threshold found to within 3%. Where surfaces are compared, each has one site, chosen for its few bonds to the host, and beside a foreign atom if any is. It needn't be the easiest site. A group's atoms all get the same velocity, and the threshold for a recoil of just one of them could be quite different. A sample was searched again in other functionals. Three thresholds in r²SCAN were checked against electron-beam damage. A threshold's largest part is the energy to free an atom, which was checked by 24 elements' cohesive energies, without zero-point or spin–orbit terms. In r²SCAN those are a mean of 0.36 eV (6%) off, and the differences between elements 0.51 eV (25%), of which 94% have the right sign. The three thresholds meet the marks that were set beforehand, but those differences miss theirs, of 20%, so a comparison between elemental solids is rough."], "members": [{"member": "1 in the cell, or 1.5 per nm²: CuCl from atom 50, with 11 bonds to Cu", "r²SCAN": 4.72}, {"member": "3 in the cell, or 4.6 per nm²: CuCl from atom 51, with 11 bonds to Cu", "r²SCAN": 4.88}, {"member": "4 in the cell, or 6.1 per nm²: CuCl from atom 48, with 11 bonds to Cu", "r²SCAN": 4.87}, {"member": "6 in the cell, or 9.1 per nm²: CuCl from atom 54, with 13 bonds to Cl and Cu", "note": "It probably has to squeeze past another atom.", "r²SCAN": 5.16}, {"member": "9 in the cell, or 13.7 per nm²: CuCl from atom 59, with 4 bonds to Cl and Cu", "note": "It probably has to squeeze past another atom. Its own record lists doubts.", "r²SCAN": 7.96}, {"member": "12 in the cell, or 18.2 per nm²: CuCl from atom 55, with 6 bonds to Cl and Cu", "note": "A kick of 5.46 eV lifted a chain or cluster that spans the cell. Every cell is kicked alike, so a lone recoil wouldn't do that, and this cell is too small to give its threshold. It probably has to squeeze past another atom. Its own record lists doubts."}]}, {"quantity": "the frozen removal energy, in eV", "methods_and_checks": ["In VASP, on few k-points. The energy to take the kicked atoms far away with every atom frozen, theirs and the slab's, as single points on the r²SCAN structure. The slab and the free atoms are each neutral, and each the lowest that a few starting spins led to. The other methods start from r²SCAN's electronic states, and only rVV10 has long-range dispersion. Nothing relaxes, so it's more than a desorption energy. It can't be measured."], "members": [{"member": "1 in the cell, or 1.5 per nm²: CuCl from atom 50, with 11 bonds to Cu", "r²SCAN": 4.9, "r²SCAN+rVV10": 5.31, "PBEsol": 5.12, "RPBE": 3.3}, {"member": "3 in the cell, or 4.6 per nm²: CuCl from atom 51, with 11 bonds to Cu", "r²SCAN": 4.84, "r²SCAN+rVV10": 5.28, "PBEsol": 5.04, "RPBE": 3.2}, {"member": "4 in the cell, or 6.1 per nm²: CuCl from atom 48, with 11 bonds to Cu", "r²SCAN": 4.74, "r²SCAN+rVV10": 5.2, "PBEsol": 4.95, "RPBE": 3.05}, {"member": "6 in the cell, or 9.1 per nm²: CuCl from atom 54, with 13 bonds to Cl and Cu", "r²SCAN": 4.2, "r²SCAN+rVV10": 4.7, "PBEsol": 4.54, "RPBE": 2.36}, {"member": "9 in the cell, or 13.7 per nm²: CuCl from atom 59, with 4 bonds to Cl and Cu", "note": "Its own record lists doubts.", "r²SCAN": 3.97, "r²SCAN+rVV10": 4.28, "PBEsol": 4.01, "RPBE": 2.6}, {"member": "12 in the cell, or 18.2 per nm²: CuCl from atom 55, with 6 bonds to Cl and Cu", "note": "Its own record lists doubts.", "r²SCAN": 3.69, "r²SCAN+rVV10": 4.04, "PBEsol": 3.77, "RPBE": 2.03}], "agreement": {"margin": 0.1, "all methods": {"on_each_member's_sign": {"agree": 6, "disagree": 0}, "on_each_pair's_order": {"agree": 12, "disagree": 1, "too_close_to_tell": 2}}, "r²SCAN+rVV10 against r²SCAN": {"on_each_member's_sign": {"agree": 6, "disagree": 0}, "on_each_pair's_order": {"agree": 13, "disagree": 0, "too_close_to_tell": 2}, "mean_difference": 0.412, "mean_absolute_difference_as_percent_of_the_mean_size": 9.4, "mean_absolute_difference_in_changes_between_members_as_percent_of_their_mean_size": 14.2}, "PBEsol against r²SCAN": {"on_each_member's_sign": {"agree": 6, "disagree": 0}, "on_each_pair's_order": {"agree": 13, "disagree": 0, "too_close_to_tell": 2}, "mean_difference": 0.182, "mean_absolute_difference_as_percent_of_the_mean_size": 4.1, "mean_absolute_difference_in_changes_between_members_as_percent_of_their_mean_size": 21.0}, "RPBE against r²SCAN": {"on_each_member's_sign": {"agree": 6, "disagree": 0}, "on_each_pair's_order": {"agree": 12, "disagree": 1, "too_close_to_tell": 2}, "mean_difference": -1.63, "mean_absolute_difference_as_percent_of_the_mean_size": 37.2, "mean_absolute_difference_in_changes_between_members_as_percent_of_their_mean_size": 28.7}}}]}